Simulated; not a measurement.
{"step": "SiF3CH3* → SiF2CH3* + F*", "face": "HfSi(210)", "about": "Part of a network of reactions for the thermal atomic layer deposition of HfSi on itself. The slab was cut from the crystal at rev-vdW-DF2's lattice (a = 6.878, b = 3.778, c = 5.234 Å), and is 6.0 Å thick, with its lowest 42% of atoms held and Si outermost. In rev-vdW-DF2 it had the lowest surface energy of 39 endings of 9 low-index faces that aren't polar, each in its smallest cell, at chemical potentials midway between those of the film's equilibria with its two neighbouring solids. In rev-vdW-DF2's tests of this slab with Cl, CO and an adatom, a finer k-mesh than the energies' moved an energy of adsorption by up to 0.004 eV (0.2%), a wider cell (where the site was the same) by 0.009 eV (0.5%), and more held layers by 0.07 eV (4.1%), where the percentages are of those energies' mean size.", "method": "Plane-wave PAW DFT in our DFT code. rev-vdW-DF2 made the structures and vibrations, from starts that learned potentials proposed, and r²SCAN+rVV10, optB88-vdW and RPBE are single points on those structures. optB88-vdW is close kin to rev-vdW-DF2, so their agreement shows little, and RPBE has no dispersion, so it binds large fragments too weakly. A star marks what is adsorbed. Each fragment is alone in its cell on a clean face, where a film that grows is crowded and rough. Energies are electronic, with no zero-point energy unless they say so. The slab is Hf24Si24, with its lowest 20 atoms held, in a cell of 1.07 nm² by 22.5 Å, with a dipole correction. Its k-mesh is 2×2 shifted for structures and 3×3 for energies, which are extrapolated from a Gaussian smearing of 0.2 eV. Each energy had a search for lower electronic states. rev-vdW-DF2's also tested for a magnet, and the other methods have spin only where it found one. Wavenumbers are with the slab held still, so by the reduced mass the stretch of a bond to one of its atoms is too low, by up to about half where that atom is much the lighter. Reactants and products are each at their lowest found, and apart, from runs that aren't among those timed here. For a metal complex that any cycle doses, a whole silane, H2, O2, O3 and N2O, that is only among the forms in which it lands from the gas. Free molecules and solids were relaxed in rev-vdW-DF2 too, in cells and meshes of their own, and each method has one cutoff for them and the slab. Atoms count as bonded within 1.22 times the sum of their covalent radii plus 0.1 Å, and hollows of different stacking aren't told apart.", "search": "The learned potential PET-MAD began 18 scans and 40 guesses with the bonds half made, and refined the lowest. Another learned potential climbed from 32 copies of the lowest tops. DFT tried 3 of the lowest paths, and a lower one may exist. Moves between sites and conformers are taken to be faster than the step. One calculator jumped between all these structures, which is the likely cause of any warning on its trajectory's energy.", "known_errors": ["Against 15 barriers of small molecules on Ru, Rh, Ir and NiAl, derived from measurements (three are those of functionals that match molecular beams, one of them RPBE), the mean absolute error was 0.41 eV (46% of the mean size) in rev-vdW-DF2, 0.50 (55%) in r²SCAN+rVV10, 0.35 (39%) in optB88-vdW and 0.16 (18%) in RPBE. On average rev-vdW-DF2 put the 7 from the gas 0.56 eV (77%) too low, the 5 splittings on the surface 0.29 eV (31%) too low and the 3 recombinations 0.28 eV (22%) too high. In rev-vdW-DF2, 29 differences between them of over 0.2 eV (0.87 on average) were 58% off, and 86% had the right sign. So rev-vdW-DF2 missed our pass mark (0.2 eV and 25%, with differences under 50% off and 85% right in sign). RPBE met it. Trends between faces are barely tested. No measured case had a halogen, a precursor or a large ligand, or was on Mo or a silicide.", "A random 162 steps were searched again on PET-MAD alone, about three times as hard and from another seed. In rev-vdW-DF2 its top was over 0.1 eV lower (about 14% of a typical barrier) in 24, and that much higher in 11. Only 10 of the lower ones were converged saddles that lead to the products, and those were at most 0.5 eV lower.", "As a test of the program alone, VASP made r²SCAN+rVV10 single points on the same structures for 1099 steps of smaller fragments without spin. Its barriers differed from our DFT code's by a mean 0.004 eV (0.6% of their mean size), and by at most 0.03."], "outcome": "The top is a saddle that was converged on DFT's forces, with a negative curvature along its mode. DFT relaxations from its two sides gave the structures before and after it. Those could stop at 0.05 eV/Å, so either may be a shelf and no true minimum. It's the highest point of a path of several stages, not all of which DFT followed.", "top_above_the_reactants_eV": {"rev-vdW-DF2": 0.41, "r²SCAN+rVV10": 0.52, "optB88-vdW": 0.43, "RPBE": 0.66, "range": "0.25 eV, 50% of their mean size (0.11 eV without RPBE)"}, "top_above_the_free_molecule_eV": {"rev-vdW-DF2": -0.16, "r²SCAN+rVV10": -0.17, "optB88-vdW": -0.23, "RPBE": 0.66, "range": "0.89 eV, 292% of their mean size (0.07 eV without RPBE)", "signs": "differ, but only by RPBE's"}, "reaction_energy_eV": {"rev-vdW-DF2": -0.58, "r²SCAN+rVV10": -0.44, "optB88-vdW": -0.59, "RPBE": -0.33, "range": "0.26 eV, 54% of their mean size (0.15 eV without RPBE)", "signs": "agree"}, "rates": {"about": "By transition-state theory, at kT/h over the highest in free energy of the top and the two sides, with no tunnelling, diffusion or count of equivalent paths. Where two fragments meet, a constant is per site, and is to be multiplied by both coverages. The adsorbate's atoms vibrate harmonically on a rigid slab, with imaginary modes and those under 50 cm⁻¹ raised to that, which understates the entropy of what is loosely bound.", "°C": [200, 300, 400], "forward": {"rev-vdW-DF2_zero_point_change_to_the_top_eV": -0.05, "rev-vdW-DF2_prefactor_over_the_top_at_300_°C_per_s": "2.0e+12", "log10_rate_constant_per_s": {"rev-vdW-DF2": [8.4, 9.1, 9.6], "r²SCAN+rVV10": [7.2, 8.1, 8.8], "optB88-vdW": [8.2, 9.0, 9.5], "RPBE": [5.8, 6.9, 7.8], "range": [2.6, 2.2, 1.8], "range_without_RPBE": [1.2, 1.0, 0.8]}}, "backward": {"rev-vdW-DF2_zero_point_change_to_the_top_eV": 0.02, "rev-vdW-DF2_prefactor_over_the_top_at_300_°C_per_s": "8.0e+12", "log10_rate_constant_per_s": {"rev-vdW-DF2": [2.1, 4.0, 5.3], "r²SCAN+rVV10": [2.5, 4.3, 5.6], "optB88-vdW": [1.9, 3.8, 5.2], "RPBE": [2.2, 4.0, 5.4], "range": [0.6, 0.5, 0.4], "range_without_RPBE": [0.6, 0.5, 0.4]}}, "from_the_gas": {"about": "Of an ideal gas that is trapped at every collision, and then either leaves or takes this step, on 15 sites a nm².", "collisions_per_site_and_s_at_10_Pa": [8100.0, 7300.0, 6800.0], "log10_chance_per_collision": {"rev-vdW-DF2": [-2.2, -2.3, -2.4], "r²SCAN+rVV10": [-2.1, -2.3, -2.3], "optB88-vdW": [-1.4, -1.7, -1.9], "RPBE": [-10.9, -9.5, -8.5], "range": [9.5, 7.8, 6.6], "range_without_RPBE": [0.8, 0.6, 0.5]}}}, "in_rev-vdW-DF2": {"apart": {"SiF3CH3*": "F to 1 Hf", "SiF2CH3*": "Si to 2 Hf; F to 1 Hf (×2)", "F*": "F to 1 Hf"}, "along_the_path": {"before": {"eV_against_the_top_on_the_structures_mesh": -0.2, "parting_Si5–F7_Å": 1.83, "bonded": "Si to 2 Hf; F to 1 Hf (×2)"}, "top": {"eV_against_the_top_on_the_structures_mesh": 0.0, "parting_Si5–F7_Å": 2.22, "bonded": "Si to 2 Hf and 1 Si; F to 1 Hf"}, "after": {"eV_against_the_top_on_the_structures_mesh": -0.86, "parting_Si5–F7_Å": 3.21, "bonded": "Si to 1 Hf and 1 Si; F to 1 Hf (×2)"}}, "at_the_top": {"bonds_to_the_slab_Å": {"Si5–Si(s)": [2.67], "Si5–Hf(s)": [3.15, 3.17], "F7–Hf(s)": [2.0]}, "own_bonds_Å": {"C1–H2": 1.09, "C1–H3": 1.1, "C1–H4": 1.1, "C1–Si5": 1.88, "Si5–F6": 1.66, "Si5–F7": 2.22, "Si5–F8": 1.61}, "bader_charge_e": -0.83, "bader_charges_e": {"C1": -0.69, "H2": 0.03, "H3": 0.04, "H4": 0.01, "Si5": 2.27, "F6": -0.89, "F7": -0.75, "F8": -0.85}, "work_function_eV": {"clean": 4.4, "with_it": 4.84}, "d_band_centre_of_the_bonded_atoms_when_clean_eV": 1.42, "largest_move_of_a_slab_atom_Å": 0.23, "wavenumbers_cm-1": "73i 53 62 76 81 113 130 170 222 276 288 346 482 647 695 761 823 844 1231 1396 1403 2942 3020 3059", "structure_Å": "C1 0.00 0.00 2.87; H2 -0.88 -0.50 2.44; H3 0.10 -0.32 3.92; H4 -0.14 1.09 2.84; Si5 1.61 -0.44 2.01; F6 2.32 1.06 1.93; F7 0.63 -2.42 1.80; F8 2.59 -1.20 3.03; Hf(s) 1.20 0.80 -0.87; Hf(s) 0.54 -2.46 -0.20; Si(s) 3.04 -1.37 -0.05"}}, "notes": ["SiF3CH3* is taken as it lands from the gas, with no full bond from its Si to the slab. A form with one may be much lower, and may be the one in which it lands on another face."], "run_times": ["a search for a fragment's poses with the learned potential PET-MAD (56 atoms): 308 s on 16 vCPUs (AMD EPYC).", "a search for a step's saddles with the learned potential PET-MAD (56 atoms): 803 s on 16 vCPUs (AMD EPYC).", "rev-vdW-DF2 search for a saddle and its ends in our DFT code, with the learned potential PET-MAD choosing the steps (56 atoms): 933 s on 16 vCPUs (AMD EPYC).", "rev-vdW-DF2 relaxation of a slab in our DFT code (48 atoms): 69 s on 16 vCPUs (Intel Xeon).", "rev-vdW-DF2 single point on a slab in our DFT code, with a search for lower electronic states, 3 runs (48 to 56 atoms): 25 to 381 s each on 16 vCPUs (Intel Xeon).", "r²SCAN+rVV10 single point on a slab in our DFT code, with a search for lower electronic states, 2 runs (48 to 56 atoms): 90 to 116 s each on 16 vCPUs (AMD EPYC).", "optB88-vdW single point on a slab in our DFT code, with a search for lower electronic states, 2 runs (48 to 56 atoms): 46 to 50 s each on 16 vCPUs (AMD EPYC).", "RPBE single point on a slab in our DFT code, with a search for lower electronic states, 2 runs (48 to 56 atoms): 24 to 61 s each on 16 vCPUs (AMD EPYC).", "searches for saddles and their ends with a learned potential, and not DFT (56 atoms): 31 s on one shared H100.", "rev-vdW-DF2 force constants of an adsorbate by finite differences in our DFT code, 2 runs (56 atoms): 273 to 618 s each on 16 vCPUs (AMD EPYC, Intel Xeon)."]}